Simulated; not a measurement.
{"formula": "Yb2Ni12P7", "space_group": "P-6", "property": "sound speeds, the Debye temperature, and rough estimates of the thermal conductivity", "method": {"name": "Christoffel's equation for sound, starting from the crystal as relaxed in LDA", "program": "dft", "run_in": "LDA", "by_quantity": ["Debye temperature, longitudinal speed of sound, transverse speed of sound: LDA, from the elastic constants"], "in_general": "The elastic constants, from strained cells in the ground state's own method, give the speeds and the Debye temperature. Cahill's model gives the conductivity of a glass, and Slack's formula a rough one for the crystal, with no scattering calculated and the anharmonicity guessed from Poisson's ratio. In our test on 51 measured crystals, with r²SCAN's elastic constants, Slack's was typically off by a factor of 2.6, either way. The ground state's own program gives the stresses. Our own scripts fit the elastic constants to them, and apply the published formulas."}, "structure": {"cell": {"a": 8.86, "c": 3.567}, "sites": [["Yb", "1a", 0, 0, 0], ["Yb", "1d", "1/3", "2/3", 0.5], ["Ni", "3j", 0.0995, 0.3912, 0], ["Ni", "3j", 0.3918, 0.2125, 0], ["Ni", "3k", 0.048, 0.7629, 0.5], ["Ni", "3k", 0.5436, 0.1176, 0.5], ["P", "1e", "2/3", "1/3", 0], ["P", "3j", 0.0765, 0.6265, 0], ["P", "3k", 0.2586, 0.039, 0.5]], "relaxed_in": "LDA", "starting_structure": "a calculated one from the Materials Project"}, "values": {"longitudinal_sound_speed_of_a_polycrystal_in_km/s": 5.93, "shear_sound_speed_of_a_polycrystal_in_km/s": 2.95, "Debye_mean_of_the_sound_speeds_in_km/s": 3.3, "highest_sound_speed_in_any_direction_in_km/s": 6.12, "lowest_sound_speed_in_any_direction_in_km/s": 2.81, "acoustic_impedance_of_a_polycrystal_in_MRayl": 51.4, "Debye_temperature_from_the_elastic_constants_in_K": 435, "least_lattice_thermal_conductivity_at_300_K_by_Cahill's_model_in_W/(m_K)": 1.1, "lattice_thermal_conductivity_at_300_K_by_Slack's_formula_in_W/(m_K)": null}, "notes_on_the_results": {"notes": ["Sound, from the elastic constants by the DFT code's LDA: in a polycrystal 5.93 km/s lengthwise and 2.95 in shear, from a bulk modulus of 204 GPa, a shear modulus of 75.4 GPa and a density of 8.68 g/cm³. Its acoustic impedance is 51.4 MRayl.", "The three waves' speeds in km/s are 6.12, 3.10 and 2.81 along a; 5.69, 2.81 and 2.81 along c. Over all directions they range from 2.81 to 6.12.", "Debye temperature: 435 K, from a mean speed of 3.30 km/s, which is over the single crystal's directions and weights the slowest waves most.", "Cahill's model gives 1.10 W/(m K) at 300 K for the conductivity that its lattice would have as a glass, which is roughly the least that it could have.", "In LDA it is a metal, whose electrons carry and scatter heat, so Slack's estimate is left out."]}, "run_times": {"this_calculation": ["LDA relaxation in a fixed cell for the elastic constants, 4 runs (21 atoms, 1,216 k-points): from 6.5 min to 65 min (both of those: 5 steps) on 16 vCPUs, summing to 2.3 h."]}}